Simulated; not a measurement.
{"material": "amorphous SiO₂/largely crystalline HfO₂ with an oxide layer of Ti", "family": "dipole layers between amorphous silica and largely crystalline hafnia", "design": {"dopant": "Ti", "codopant": null, "share": 50}, "added_cations_1e14_per_cm2": {"Ti": 7.26}, "method": "Learned potentials made this structure. NEP89 quenched the two films, and PET-MAD relaxed them, and then, with every mass set to 25 u, melted the middle of the stack at 5000 K, held it at 3200 K for 4.5 ps, cooled it to 1400 K in 9 ps and then to 100 K, and relaxed it. r²SCAN at 500 eV (PAW, Γ point, dipole correction) then relaxed it for up to 12 steps, towards 0.12 eV/Å. Atoms tagged 0 stayed where the potentials put them, and those tagged 2 moved as one body. The undoped stacks' and crystalline oxides' values were calculated beforehand in the DFT code, with the same PAW files. A threshold shift is the vacuum step of a blank, which is the same stack with a layer of HfO₂, less this stack's.", "check_against_measurements": "This method missed its check: for six elements, differences between mean shifts were 0.32 V off, where 0.25 was allowed and predicting no change gives 0.44. That supports a large change's direction, and not its size. The other quantities are unchecked. Measured with Ti alone, in other stacks: about +0.25 V for 1 nm of its oxide (Maeng et al., Applied Physics Letters 96, 082905, 2010).", "limits": "There is no silicon channel, gate metal or fixed charge, and the layer was put at the interface by hand. The potentials have no explicit long-range electrostatics. PET-MAD's energies favour large dipoles more than r²SCAN's do, so it probably exaggerates differences between layers. The slab's free faces can set its gap. The melt's height is fixed by an assumed volume for each oxide, which the added thickness mostly repeats.", "note": "This is one small glass. Its step scatters from glass to glass by 0.6 to 1.2 V, depending on the layer, so only the mean of many is a prediction. A state's shares are as the DFT code divides it among the atoms, and another division would give other shares.", "zero_of_the_shifts": "The blank only adds HfO₂ to HfO₂, which should shift nothing, yet its vacuum step lies 0.26 ± 0.05 V from that of the stack with no layer, for an unknown cause. So the zero of these shifts is unsure by about that much, and those from the blank were mostly more negative than the measured ones. This layer's mean shift is negative from the blank and positive from the stack with no layer, so the calculation doesn't show which way it moves a threshold.", "threshold_shift_of_all_cells_V": {"mean": -0.029, "standard_error": 0.062, "cells": 127, "mean_from_the_stack_with_no_layer": 0.234}, "r2SCAN": {"vacuum_step_hafnia_less_silica_eV": -1.687, "slab_gap_eV": 3.08, "highest_filled_state_shares": {"O": 0.93, "Si": 0.0, "Hf": 0.01, "Ti": 0.05}, "lowest_empty_state_shares": {"O": 0.2, "Si": 0.0, "Hf": 0.02, "Ti": 0.78}, "threshold_shift_V": 0.68, "largest_force_left_eV_per_angstrom": 0.049, "dopants": {"Ti": {"effective_coordination_number": 4.61, "oxygen_bond_angstrom": 1.887, "share_of_its_oxygens_on_Si": 0.19, "share_of_its_oxygens_on_Hf": 0.77}}, "Si_O_Si_bridges": 44, "oxygens_on_one_Si": 8, "O_O_bonds": 0}, "structure_from_the_learned_potentials": {"cell_angstrom": [10.5, 10.5, 29.0], "elements": "O Si O Si O O O O O O Si O Si O O O O Si O Si O O O Si O O Si O O O O Si Si Si O O Si O Si O O O O O O O Si Si Si O Si O Si Si O Si O O O O Si O Si Si O O O O O O Si O O Hf O O Hf Hf Hf Hf O Hf O O Hf O Hf Hf Hf Hf O Hf O O O Hf O O Hf Hf O O O O O O O O O O O Hf Hf O O O O O Hf O Hf Hf O Hf Hf O O O Hf O O O O O O O Hf O O O O O O O O O Ti O Ti O O O O O O Ti Ti O O Ti Ti O O Ti Ti O O O", "tags": "011100111010010010100100011001100000111000110001110100000111101111111011211212222112122221111221122112222122121211212221211211122221121111121211111111111111111111111111", "positions_angstrom": [[3.092, 1.121, 7.666], [9.421, 0.324, 12.848], [5.031, 6.353, 10.06], [7.165, 10.293, 10.795], [2.183, 6.984, 5.875], [3.866, 6.94, 7.916], [1.9, 2.415, 9.458], [0.414, 6.704, 10.618], [2.995, 0.284, 12.189], [9.058, 6.115, 8.584], [1.631, 10.263, 11.505], [5.565, 9.463, 7.508], [1.804, 0.98, 8.632], [0.396, 4.477, 9.2], [3.583, 2.873, 5.852], [0.832, 9.074, 6.514], [8.861, 3.024, 10.763], [8.568, 6.41, 7.074], [1.744, 10.388, 9.848], [7.041, 9.083, 8.069], [3.903, 4.361, 8.149], [4.89, 2.376, 11.98], [1.005, 6.893, 8.187], [4.42, 4.039, 6.635], [9.868, 6.897, 6.184], [5.488, 7.506, 12.598], [5.802, 3.67, 11.697], [9.535, 0.22, 5.505], [8.294, 2.97, 8.135], [1.351, 3.832, 11.622], [1.276, 8.736, 11.921], [8.001, 0.454, 6.038], [0.483, 0.132, 6.24], [3.167, 1.306, 6.061], [6.786, 10.088, 5.3], [8.024, 4.979, 6.451], [1.499, 7.16, 11.761], [4.078, 6.304, 14.776], [0.722, 4.615, 12.885], [7.524, 7.674, 7.316], [7.779, 2.079, 5.86], [0.487, 0.898, 7.687], [7.08, 9.082, 9.687], [7.026, 8.795, 15.9], [7.997, 10.326, 7.567], [5.934, 3.531, 6.842], [3.774, 6.914, 6.271], [7.702, 2.706, 9.67], [1.66, 3.895, 10.032], [0.37, 0.558, 12.151], [7.532, 3.424, 6.783], [3.106, 7.002, 11.675], [3.947, 5.738, 9.022], [5.308, 9.598, 5.911], [4.627, 8.132, 5.56], [0.841, 7.464, 6.663], [4.285, 0.281, 5.493], [6.402, 3.623, 10.148], [3.94, 9.185, 14.517], [8.482, 10.105, 11.724], [8.641, 3.218, 12.371], [4.343, 5.45, 5.807], [0.063, 6.052, 9.189], [4.649, 6.501, 11.66], [2.709, 0.72, 15.997], [1.048, 6.202, 12.994], [4.934, 4.962, 12.16], [2.734, 5.143, 9.97], [7.378, 10.379, 18.125], [1.712, 0.873, 5.429], [0.694, 3.914, 15.696], [8.883, 1.83, 13.157], [3.698, 3.095, 21.693], [5.502, 7.861, 14.563], [3.035, 2.603, 17.76], [8.899, 8.342, 23.648], [4.225, 6.63, 19.665], [10.195, 3.09, 23.276], [2.284, 8.343, 22.175], [4.947, 3.091, 23.277], [6.419, 10.091, 21.885], [6.13, 8.65, 17.917], [8.165, 6.07, 17.684], [8.948, 6.59, 21.69], [9.045, 9.958, 19.428], [8.898, 1.344, 23.647], [10.195, 6.59, 23.275], [10.197, 10.09, 23.276], [7.532, 1.341, 22.172], [3.948, 2.962, 19.545], [4.406, 3.422, 15.022], [9.072, 6.582, 19.54], [5.142, 0.98, 14.528], [8.947, 10.09, 21.69], [3.65, 8.344, 23.651], [6.559, 4.72, 18.277], [9.609, 4.406, 12.86], [3.649, 4.848, 23.652], [2.283, 4.844, 22.176], [1.218, 8.22, 18.384], [7.759, 8.298, 19.776], [0.84, 4.841, 23.698], [3.649, 1.344, 23.65], [8.899, 4.843, 23.648], [1.17, 6.593, 21.887], [4.562, 5.232, 16.984], [8.949, 3.091, 21.689], [6.092, 8.34, 23.696], [2.054, 8.022, 16.343], [6.421, 3.09, 21.887], [7.904, 2.984, 18.356], [4.947, 10.09, 23.277], [4.377, 1.832, 16.183], [7.927, 1.301, 20.137], [6.091, 1.341, 23.698], [0.165, 6.495, 18.185], [1.17, 3.091, 21.888], [1.17, 10.093, 21.888], [7.534, 4.841, 22.172], [5.175, 1.26, 19.857], [2.282, 1.342, 22.176], [1.365, 1.489, 17.704], [5.927, 6.698, 18.551], [7.532, 8.342, 22.173], [3.665, 10.187, 19.554], [2.129, 10.048, 18.139], [4.728, 10.359, 17.535], [3.698, 10.092, 21.692], [4.946, 6.59, 23.276], [6.419, 6.591, 21.885], [3.699, 6.594, 21.692], [7.754, 4.955, 20.023], [6.745, 6.251, 14.802], [0.841, 8.341, 23.7], [10.303, 8.406, 19.835], [2.543, 1.406, 20.032], [9.42, 2.993, 19.636], [4.971, 8.631, 19.609], [2.527, 4.692, 20.005], [0.841, 1.34, 23.7], [5.039, 4.681, 19.714], [6.091, 4.84, 23.698], [2.52, 8.384, 20.048], [9.233, 7.31, 15.392], [9.36, 9.994, 14.262], [6.919, 4.344, 16.25], [5.368, 4.878, 15.34], [5.894, 10.316, 11.8], [3.328, 9.423, 16.157], [4.612, 7.958, 16.652], [9.713, 4.578, 15.74], [9.825, 9.289, 17.418], [5.504, 2.722, 17.857], [2.717, 6.582, 18.316], [0.59, 2.366, 16.123], [8.918, 8.996, 15.754], [6.687, 1.476, 18.73], [10.265, 1.102, 19.09], [10.294, 4.914, 19.992], [3.106, 6.322, 16.383], [1.214, 5.005, 18.709], [1.711, 4.929, 16.589], [7.245, 1.169, 9.918], [4.662, 0.762, 12.771], [8.332, 5.726, 15.877], [0.599, 3.304, 18.458], [1.321, 3.949, 14.216], [7.113, 3.675, 12.674]]}, "structure_after_r2SCAN": {"cell_angstrom": [10.5, 10.5, 29.0], "elements": "O Si O Si O O O O O O Si O Si O O O O Si O Si O O O Si O O Si O O O O Si Si Si O O Si O Si O O O O O O O Si Si Si O Si O Si Si O Si O O O O Si O Si Si O O O O O O Si O O Hf O O Hf Hf Hf Hf O Hf O O Hf O Hf Hf Hf Hf O Hf O O O Hf O O Hf Hf O O O O O O O O O O O Hf Hf O O O O O Hf O Hf Hf O Hf Hf O O O Hf O O O O O O O Hf O O O O O O O O O Ti O Ti O O O O O O Ti Ti O O Ti Ti O O Ti Ti O O O", "tags": "011100111010010010100100011001100000111000110001110100000111101111111011211212222112122221111221122112222122121211212221211211122221121111121211111111111111111111111111", "positions_angstrom": [[3.092, 1.121, 7.666], [9.557, 0.318, 12.765], [5.086, 6.277, 10.02], [7.29, 10.261, 10.751], [2.183, 6.984, 5.875], [3.866, 6.94, 7.916], [1.91, 2.402, 9.445], [0.433, 6.629, 10.615], [3.12, 0.159, 12.1], [9.058, 6.115, 8.584], [1.722, 10.208, 11.452], [5.565, 9.463, 7.508], [1.804, 0.98, 8.632], [0.42, 4.466, 9.077], [3.583, 2.873, 5.852], [0.832, 9.074, 6.514], [8.892, 3.011, 10.746], [8.568, 6.41, 7.074], [1.785, 10.354, 9.808], [7.041, 9.083, 8.069], [3.903, 4.361, 8.149], [4.951, 2.278, 11.922], [1.005, 6.893, 8.187], [4.42, 4.039, 6.635], [9.868, 6.897, 6.184], [5.614, 7.438, 12.435], [5.834, 3.592, 11.661], [9.535, 0.22, 5.505], [8.294, 2.97, 8.135], [1.27, 3.822, 11.514], [1.323, 8.69, 11.86], [8.001, 0.454, 6.038], [0.483, 0.132, 6.24], [3.167, 1.306, 6.061], [6.786, 10.088, 5.3], [8.024, 4.979, 6.451], [1.547, 7.111, 11.725], [4.182, 6.189, 14.519], [0.721, 4.592, 12.802], [7.524, 7.674, 7.316], [7.779, 2.079, 5.86], [0.487, 0.898, 7.687], [7.144, 9.043, 9.675], [7.159, 8.626, 15.69], [7.997, 10.326, 7.567], [5.934, 3.531, 6.842], [3.774, 6.914, 6.271], [7.732, 2.685, 9.656], [1.651, 3.893, 9.954], [0.522, 0.566, 12.127], [7.532, 3.424, 6.783], [3.163, 6.958, 11.643], [3.947, 5.738, 9.022], [5.308, 9.598, 5.911], [4.627, 8.132, 5.56], [0.841, 7.464, 6.663], [4.285, 0.281, 5.493], [6.434, 3.595, 10.128], [4.071, 9.072, 14.283], [8.649, 10.11, 11.613], [8.676, 3.188, 12.35], [4.343, 5.45, 5.807], [0.065, 6.035, 9.163], [4.697, 6.428, 11.603], [2.821, 0.565, 15.74], [1.105, 6.161, 12.969], [4.968, 4.887, 12.134], [2.73, 5.141, 9.958], [7.486, 10.204, 17.854], [1.712, 0.873, 5.429], [0.793, 3.72, 15.512], [8.981, 1.801, 13.116], [3.785, 2.907, 21.391], [5.642, 7.759, 14.385], [3.117, 2.443, 17.511], [8.985, 8.153, 23.346], [4.322, 6.452, 19.379], [10.282, 2.902, 22.974], [2.371, 8.155, 21.873], [5.034, 2.903, 22.976], [6.506, 9.903, 21.584], [6.249, 8.469, 17.692], [8.247, 5.911, 17.384], [9.034, 6.402, 21.388], [9.15, 9.785, 19.145], [8.985, 1.155, 23.346], [10.282, 6.402, 22.974], [10.283, 9.902, 22.975], [7.619, 1.153, 21.87], [4.051, 2.791, 19.267], [4.476, 3.26, 14.745], [9.169, 6.392, 19.237], [5.356, 0.812, 14.418], [9.034, 9.902, 21.388], [3.736, 8.156, 23.349], [6.638, 4.55, 17.949], [9.597, 4.418, 12.849], [3.736, 4.659, 23.35], [2.37, 4.656, 21.874], [1.315, 8.03, 18.098], [7.845, 8.116, 19.466], [0.926, 4.653, 23.396], [3.736, 1.156, 23.348], [8.986, 4.654, 23.347], [1.257, 6.405, 21.585], [4.704, 5.056, 16.663], [9.036, 2.903, 21.388], [6.179, 8.152, 23.394], [2.164, 7.832, 16.065], [6.507, 2.902, 21.585], [7.988, 2.788, 18.028], [5.033, 9.902, 22.975], [4.469, 1.706, 15.951], [8.02, 1.132, 19.84], [6.178, 1.152, 23.397], [0.262, 6.311, 17.901], [1.256, 2.903, 21.587], [1.257, 9.905, 21.586], [7.62, 4.653, 21.87], [5.272, 1.095, 19.583], [2.369, 1.154, 21.874], [1.461, 1.303, 17.46], [6.024, 6.515, 18.273], [7.619, 8.153, 21.871], [3.765, 10.003, 19.26], [2.226, 9.855, 17.849], [4.822, 10.201, 17.31], [3.785, 9.904, 21.39], [5.033, 6.402, 22.974], [6.506, 6.402, 21.583], [3.785, 6.406, 21.39], [7.86, 4.738, 19.707], [6.846, 6.125, 14.558], [0.928, 8.153, 23.398], [10.393, 8.217, 19.552], [2.628, 1.214, 19.732], [9.478, 2.84, 19.333], [5.07, 8.448, 19.353], [2.625, 4.507, 19.72], [0.928, 1.152, 23.398], [5.136, 4.504, 19.408], [6.178, 4.652, 23.396], [2.616, 8.195, 19.752], [9.349, 7.14, 15.101], [9.5, 9.92, 14.128], [7.023, 4.158, 15.921], [5.479, 4.712, 14.994], [6.058, 10.223, 11.797], [3.414, 9.274, 15.906], [4.717, 7.808, 16.413], [9.828, 4.399, 15.618], [9.943, 9.092, 17.166], [5.591, 2.57, 17.587], [2.829, 6.397, 18.031], [0.697, 2.156, 15.87], [9.042, 8.813, 15.524], [6.776, 1.299, 18.44], [10.346, 0.921, 18.817], [10.39, 4.743, 19.714], [3.224, 6.147, 16.105], [1.311, 4.818, 18.427], [1.836, 4.714, 16.385], [7.287, 1.146, 9.9], [4.781, 0.642, 12.689], [8.436, 5.55, 15.587], [0.662, 3.119, 18.18], [1.394, 3.82, 14.031], [7.131, 3.594, 12.665]]}, "run_times": ["melt and quench of 2 cells with the learned potential PET-MAD, 64 runs (168 atoms): 2,288 to 5,323 s each on 4 vCPUs (AMD EPYC, Intel Xeon).", "r²SCAN relaxation, 128 runs (168 atoms): 71 to 881 s each on 16 vCPUs (AMD EPYC, Intel Xeon).", "HSE06 single point, 4 runs (168 atoms): 429 to 846 s each on 16 vCPUs (AMD EPYC, Intel Xeon)."]}